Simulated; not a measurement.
{"formula": "Sc3AgO", "space_group": "Cmcm", "property": "magnetic ground state among collinear orders", "method": {"name": "r²SCAN", "program": "dft", "known_error": "On metals with no moment on V to Ni or in an f shell in our tests, it told rightly whether a magnet has a net moment or is an antiferromagnet in 4 of 7, gave moments to 7 of 18 that have no magnetic order, and made weak magnets' moments several times too large. Its competing phases and elements may have used any of our builds. Put on one zero, their energies agreed within 0.13 meV per atom in nine of ten, but about one magnetic run in fifty ended in another state."}, "notes": ["The moments are spins alone, and a site's is that within a sphere whose radius is about 0.4 of its atom's shortest bond.", "A label such as Sc1 counts that element's sites, in the structure's order."], "caution": "Some of these results are doubtful; see the notes after them.", "structure": {"cell": {"a": 3.331, "b": 11.837, "c": 8.744}, "sites": [["Sc", "4c", 0, 0.0467, 0.25], ["Sc", "8f", 0, 0.3771, 0.0538], ["Ag", "4c", 0, 0.7474, 0.25], ["O", "4a", 0, 0, 0]], "relaxed_in": "r²SCAN", "starting_structure": "a calculated one from the Open Quantum Materials Database"}, "values": {"magnetic_order": "ferromagnetic", "kind_of_order_is_decided_in_this_method": false, "net_moment_μB_per_formula_unit": 0.33, "magnetisation_T": 0.044, "site_moments_μB": {"Sc1": 0.05, "Sc2": 0.04}, "spin_polarisation_at_fermi_level_percent": -11, "list_of_orders": [{"order": "parallel spins", "energy_meV_per_magnetic_atom": -1.4}, {"order": "no moments", "energy_meV_per_magnetic_atom": 0}]}, "ground_state": {"method": "r²SCAN", "program": "dft", "energy_above_hull_meV_per_atom": 72}, "notes_on_the_results": {"notes": ["By their coarse meshes of k-points, the list's energies can be several meV off.", "The polarisation is averaged over about 0.1 eV, and is negative since it favours the minority spin.", "The crystal lies 72 meV per atom above another structure of this formula, one from OQMD in space group I4/mcm.", "The magnetic order is undecided, since the lowest states are too close to rank with confidence. One of them has no moments, and the values are for another. The pairs that O bridges at over 140° are Sc–O–Sc at 4.52 Å (180°). DFT often gives a metal weak moments that the real one lacks, so this one's may not be real.", "This is the lowest state found from eight collinear starts. The list's distances and energies, per Sc, are from rougher runs with fewer k-points, on the structure relaxed from parallel spins. With the full k-points, and relaxed only where that promised a gain, the best other state lies 0.6 meV per Sc higher."]}}